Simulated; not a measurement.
{"material": "amorphous InGaZnO₄", "defect": "Ba in place of In", "method": "These results are calculated by density functional theory, in the hybrid HSE06 unless a key names another functional. The film is modelled by 6 periodic cells, with no surface, which were chosen from 8 for a low energy and a wide gap. First the learned potential PET-MAD-S 1.6 quenched them from the melt at about 60 K/ps, with springs to keep hot anions from pairing. r²SCAN then aged each by keeping whichever of over 100 local disturbances lowered it, and r²SCAN+rVV10 relaxed it to zero stress. Plain r²SCAN then relaxed its atoms once more. Each site is a random In atom of a cell. The film only relaxes about the defect, and isn't melted or annealed with it, so an impurity that was there during growth may be bonded otherwise. Our plane-wave PAW DFT code relaxed each charge at fixed volume and spin, first in r²SCAN (500 eV) from distorted starts and from the neighbouring charges' structures, and then in HSE06 (450 eV) from the best of those, at the k-point (¼, ¼, ¼), with Γ too for the band edges. Spin–orbit coupling and zero-point motion are left out. Charged cells have Kumagai and Oba's correction, and vertical levels that of Gake et al., both in our own code, with the film's dielectric constants from perturbation theory in r²SCAN, at Γ in one to three of its cells.", "known_error": "In our tests, mostly on vacancies, H and main-group guests in oxides and nitrides, a site's thermodynamic level in HSE06 moved by 0.05 eV in VASP at the same structures (root mean square), by 0.2 in a cell four times as large, and by 0.2 with 60% more starts, which moved a mean of six sites by 0.1. Most hardly moved, and a few by 1 eV or more. Those starts moved HSE06's vertical levels by 0.4 eV, and formation energies in both HSE06 and r²SCAN by 0.2, apart from two sites in Si₃N₄. Where we compared them, HSE06's gaps of such cells lay from about 1.5 eV under measured ones (SiO₂ and AlN) to about 1 over (Nb₂O₅), so whether a level near an edge is in a real film's gap isn't settled.", "check_against_measurements": "In HSE06, eleven vertical levels in amorphous oxides were 0.9 eV from measured absorption, photoemission and detrapping energies (root mean square), which misses our bar of 0.6, though an absorption also has the attraction that these leave out. The error in a change was 1.2 eV, against 2.1 for predicting none. HSE06's thermodynamic levels in two silicate glasses failed against redox potentials in melts: under 80% of pairs were in order, and changes were worse than predicting none. A melt compensates each charge and these cells don't, and the errors follow the defect's charge, by about 1 eV for each unit.", "definitions": "A level is the Fermi level at which two relaxed charges are equal in energy, whatever barrier lies between them. A vertical level keeps the atoms of its first charge, and has no attraction between electron and hole. Each method's edges are its own highest filled and lowest empty levels of the same cell with nothing added. They can be tail states, and they and the film's own traps can lie on the miscoordinated atoms that a fast quench leaves. U is the level at which a charge gains an electron less that at which it loses one. It is given only at sites where every carrier is on or beside the defect, and the spin on the Ba changes in both steps with no bond between anions made or broken, so its mean needn't be the difference of the mean levels. A carrier counts as spread if under about half of it lies in a sphere of 15 atoms' volume. So small a cell can't hold a shallow, hydrogen-like state. A state with no unpaired electron is spin-restricted. Each method has its own state of each charge, which is the lowest that it found, except that one with a spread carrier has to be 0.7 eV lower to count, and one with a carrier trapped elsewhere 0.5 eV. Charges that weren't tried can be lower, as the film itself can trap further carriers. A bond is any contact within 0.45 Å of the covalent radii's sum that no third atom bridges at over 80°. Formation energies have the Fermi level at the method's own valence edge, and exchange atoms with bcc Ba and tetragonal In. They leave out what the glass itself gained, where undoing the defect shows a gain. If the Ba held all the change, its formal valence would be the charge plus 3. An atom's spin or share is that in its Voronoi cell.", "charges_tried": ["0", "−1"], "site": "6 of 6", "place_angstrom": [3.83, 9.48, 6.91], "bonds_of_the_In_that_was_there_in_r2scan": "O at 2.02, O at 2.02, O at 2.07, O at 2.28, O at 2.42 Å", "the_host_cells_atoms_by_number_of_bonds_in_r2scan": {"Ga": {"4": 10, "5": 4, "6": 1}, "In": {"5": 8, "6": 7}, "O": {"3": 29, "4": 31}, "Zn": {"3": 1, "4": 10, "5": 4}}, "structure_before_relaxing_made_from_the_r2scan_host": {"lattice_angstrom": [[10.852, 0.009, 0.116], [0.005, 11.096, 0.023], [0.115, 0.02, 10.898]], "positions_angstrom": {"Ga1": [1.98, 8.16, 0.97], "Ga2": [5.51, 4.21, 3.62], "Ga3": [10.78, 1.68, 2.45], "Ga4": [3.16, 4.22, 8.77], "Ga5": [2.85, 0.72, 4.8], "Ga6": [7.01, 8.14, 6.9], "Ga7": [9.15, 3.21, 10.74], "Ga8": [-0.01, 5.17, 2.72], "Ga9": [3.76, 7.09, 9.47], "Ga10": [5.55, 5.18, 7.57], "Ga11": [4.86, 7.73, 2.02], "Ga12": [4.9, 6.99, 5.09], "Ga13": [1.64, 10.48, 9.37], "Ga14": [3.97, 1.52, 7.95], "Ga15": [0.06, 2.41, 5.04], "In16": [0.74, 5.44, 10.12], "In17": [9.33, 0.13, 10.84], "In18": [6.89, 8.58, 10.39], "In19": [1.81, 6.89, 6.87], "In20": [9.7, 8.4, 8.48], "In21": [9.42, 7.43, 0.89], "In22": [0.25, 2.29, 8.01], "In23": [10.63, 9.72, 3.07], "In24": [7.03, 9.74, 2.78], "In25": [8.84, 0.07, 5.67], "In26": [7.78, 1.88, 2.81], "In27": [2.65, 11.22, 1.82], "In28": [6.36, 1.34, 10.68], "In29": [6.59, 5.05, 0.94], "O30": [7.24, 0.03, 4.24], "O31": [2.4, 2.44, 8.46], "O32": [6.36, 2.83, 1.26], "O33": [9.89, 6.07, 4.13], "O34": [5.69, 9.21, 1.35], "O35": [6.45, 10.56, 9.72], "O36": [4.61, 5.48, 9.2], "O37": [4.25, 0.77, 0.54], "O38": [7.52, 0.29, 1.38], "O39": [4.84, 8.38, 10.06], "O40": [3.23, 7.75, 5.34], "O41": [2.32, 6.85, 10.66], "O42": [8.4, 1.73, 9.76], "O43": [2.53, 4.11, 10.57], "O44": [-0.14, 0.96, 6.41], "O45": [4.26, 1.05, 6.19], "O46": [8.71, 8.5, 2.8], "O47": [10.74, 3.49, 9.83], "O48": [7.59, 7.55, 8.59], "O49": [2.96, 8.03, 8.11], "O50": [9.97, 6.67, 9.68], "O51": [7.92, 4.44, 10.33], "O52": [2.38, 10.36, 5.8], "O53": [7.41, 1.24, 6.77], "O54": [4.79, 6.08, 1.21], "O55": [9.07, 9.21, 10.45], "O56": [1.63, 5.49, 5.31], "O57": [1.62, 2.02, 1.53], "O58": [10.26, 9.62, 5.09], "O59": [10.41, 0.04, 1.59], "O60": [4.02, 0.57, 3.37], "O61": [1.85, 5.41, 2.53], "O62": [0.33, 8.14, 1.71], "O63": [2.05, 2.44, 4.96], "O64": [2.31, 9.88, 11.06], "O65": [9.35, 2.55, 1.52], "O66": [4.03, 3.65, 2.54], "O67": [5.84, 9.59, 6.77], "O68": [3.09, 8.12, 2.42], "O69": [3.36, 10.88, 8.65], "O70": [6.24, 2.58, 4.07], "O71": [5.53, 6.85, 6.8], "O72": [7.85, 7.39, 5.49], "O73": [10.42, 3.55, 6.54], "O74": [10.58, 7.14, 6.85], "O75": [5.79, 7.75, 3.66], "O76": [4.19, 3.95, 7.16], "O77": [1.3, 11.23, 3.43], "O78": [8.48, 9.68, 7.24], "O79": [10.24, 5.44, 1.14], "O80": [9.61, 1.44, 4.08], "O81": [7.25, 4.56, 7.67], "O82": [7.41, 6.98, 0.69], "O83": [0.5, 0.83, 9.68], "O84": [4.46, 5.23, 4.71], "O85": [0.61, 9.52, 8.22], "O86": [7.01, 5.08, 3.0], "O87": [1.76, 5.32, 8.25], "O88": [5.48, 2.07, 8.86], "O89": [0.21, 3.41, 3.37], "Zn90": [6.93, 10.81, 7.91], "Zn91": [4.45, 10.25, 10.31], "Zn92": [3.23, 5.01, 1.14], "Zn93": [7.74, 6.73, 3.68], "Zn94": [10.51, 5.32, 5.87], "Zn95": [1.59, 2.38, 10.54], "Zn96": [7.19, 2.69, 8.01], "Zn97": [9.67, 7.8, 5.23], "Zn98": [2.2, 3.36, 3.05], "Zn99": [2.99, 4.13, 5.66], "Zn100": [5.96, 1.13, 5.34], "Zn101": [0.63, 10.22, 6.4], "Zn102": [4.82, 1.91, 2.2], "Zn103": [8.26, 5.74, 8.96], "Zn104": [2.43, 6.71, 3.83], "Ba105": [3.83, 9.48, 6.91]}}, "gap_in_hse06_ev": 2.77, "gap_in_r2scan_ev": 1.54, "levels": [{"charges": "0/−1", "above_valence_edge_in_hse06_ev": 1.5, "below_conduction_edge_in_hse06_ev": 1.27, "above_valence_edge_in_r2scan_ev": 0.49, "notes_on_hse06": ["Here a carrier lies mainly on the film's atoms beyond the defect's first neighbours at charge 0, in a trap that the film has anyway or that the defect made."]}], "states_in_hse06": [{"charge": "0", "unpaired_electrons": 1, "carriers": "some trapped elsewhere in the film", "lowest_of_the_charges_tried_at_fermi_levels": "below 1.50 eV", "formation_energy_in_r2scan_ev": 0.04, "bonds_of_the_added_Ba": "O at 2.45, O at 2.45, O at 2.52, O at 2.64, O at 2.68, O at 2.81, O at 2.99 Å", "atoms_with_most_spin": [{"atom": "O77", "spin": 0.54, "from_the_added_atom_angstrom": 4.5, "bonds": "In at 2.10, In at 2.13 Å"}, {"atom": "O52", "spin": 0.42, "from_the_added_atom_angstrom": 2.5, "bonds": "Ga at 1.81, Zn at 1.92, Ba at 2.52 Å"}], "other_minima": [{"uncorrected_energy_over_this_in_hse06_ev": 0.16, "unpaired_electrons": 1}, {"uncorrected_energy_over_this_in_hse06_ev": 0.57, "unpaired_electrons": 1}], "unpaired_electrons_tried_in_either_method": [1], "starts": {"HSE06": 3, "r²SCAN": 11}, "largest_force_ev_per_angstrom": 0.04, "relaxed_positions_of_atoms_that_moved_over_0.15_angstrom": {"Ga1": [1.92, 8.26, 0.86], "Ga5": [3.04, 0.92, 4.82], "Ga6": [7.01, 7.84, 6.74], "Ga12": [4.59, 6.79, 5.03], "In19": [1.76, 6.85, 7.05], "In24": [7.18, 9.9, 2.69], "In27": [2.86, 10.91, 1.89], "O30": [7.34, 0.15, 4.16], "O33": [10.52, 6.27, 4.19], "O34": [5.92, 9.14, 1.38], "O40": [2.93, 7.55, 5.21], "O44": [0.03, 1.05, 6.39], "O48": [7.69, 7.63, 8.45], "O49": [3.05, 7.85, 8.17], "O52": [2.22, 10.46, 5.26], "O56": [1.63, 5.26, 5.66], "O57": [1.63, 1.85, 1.61], "O59": [10.26, 0.03, 1.68], "O64": [2.2, 9.94, 10.93], "O67": [6.52, 9.54, 6.47], "O68": [3.16, 8.7, 2.15], "O69": [3.35, 11.05, 8.65], "O70": [6.39, 2.68, 4.09], "O71": [5.41, 6.81, 6.72], "O72": [7.97, 7.02, 5.44], "O75": [5.54, 7.69, 3.74], "O76": [4.17, 3.87, 7.32], "O77": [1.35, 10.93, 3.34], "O78": [9.06, 10.16, 7.53], "O82": [7.44, 6.89, 0.35], "O84": [4.53, 4.99, 4.85], "O85": [0.84, 9.44, 8.07], "O86": [6.95, 5.17, 2.89], "O87": [1.7, 5.27, 8.41], "Zn90": [7.21, 10.71, 7.88], "Zn91": [4.41, 10.29, 10.14], "Zn93": [7.42, 6.9, 3.62], "Zn94": [10.49, 5.32, 6.03], "Zn99": [3.04, 4.01, 5.76], "Zn100": [6.07, 1.26, 5.36], "Zn102": [4.72, 1.98, 2.0], "Zn103": [8.24, 5.84, 9.08], "Zn104": [1.81, 6.47, 4.11], "Ba105": [4.07, 9.49, 6.66]}}, {"charge": "−1", "unpaired_electrons": 0, "lowest_of_the_charges_tried_at_fermi_levels": "above 1.50 eV", "formation_energy_in_r2scan_ev": 0.52, "correction_included_in_hse06_ev": 0.02, "bonds_of_the_added_Ba": "O at 2.39, O at 2.44, O at 2.52, O at 2.67, O at 2.78, O at 2.84, O at 2.97 Å", "other_minima": [{"uncorrected_energy_over_this_in_hse06_ev": 0.1, "unpaired_electrons": 0}], "unpaired_electrons_tried_in_either_method": [0], "starts": {"HSE06": 3, "r²SCAN": 8}, "largest_force_ev_per_angstrom": 0.007, "relaxed_positions_of_atoms_that_moved_over_0.15_angstrom": {"Ga3": [10.84, 1.52, 2.46], "Ga6": [7.06, 7.8, 6.72], "Ga11": [4.78, 7.88, 2.05], "Ga12": [4.57, 6.78, 5.05], "In19": [1.77, 6.91, 7.05], "In24": [7.26, 9.89, 2.66], "In27": [2.79, 11.02, 1.89], "O30": [7.3, 0.14, 4.14], "O33": [10.55, 6.24, 4.2], "O34": [5.96, 9.1, 1.4], "O37": [4.36, 0.66, 0.62], "O40": [2.93, 7.56, 5.21], "O46": [8.61, 8.31, 2.78], "O48": [7.69, 7.62, 8.45], "O49": [3.11, 7.84, 8.16], "O52": [2.25, 10.44, 5.7], "O56": [1.65, 5.26, 5.7], "O59": [10.16, -0.06, 1.67], "O64": [2.18, 9.97, 10.98], "O67": [6.69, 9.53, 6.41], "O68": [3.15, 8.74, 2.18], "O69": [3.35, 11.07, 8.73], "O72": [8.0, 6.93, 5.45], "O73": [10.26, 3.54, 6.54], "O75": [5.53, 7.67, 3.77], "O76": [4.16, 3.92, 7.33], "O78": [9.12, 10.2, 7.58], "O82": [7.45, 6.85, 0.31], "O84": [4.52, 4.98, 4.85], "O85": [0.82, 9.37, 8.19], "O87": [1.7, 5.33, 8.42], "Zn90": [7.26, 10.69, 7.9], "Zn93": [7.4, 6.88, 3.62], "Zn94": [10.51, 5.32, 6.05], "Zn99": [3.04, 3.95, 5.76], "Zn103": [8.23, 5.85, 9.16], "Zn104": [1.83, 6.43, 4.12], "Ba105": [4.19, 9.5, 6.74]}}]}